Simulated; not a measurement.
{"step": "Ti(NH2)F3* → Ti(NH2)F2* + F*", "face": "TiN(100)", "about": "Part of a network of reactions for the thermal atomic layer deposition of TiN on itself. The slab was cut from the crystal at rev-vdW-DF2's lattice (a = 4.230 Å), and is 6.4 Å thick, with its lowest 50% of atoms held and N and Ti outermost. In rev-vdW-DF2 it had the lowest surface energy of 6 endings with the film's own formula, of 6 low-index faces that aren't polar, each in its smallest cell. In rev-vdW-DF2's tests of this slab with Cl, CO and an adatom, a finer k-mesh than the energies' moved an energy of adsorption by up to 0.03 eV (1.4%), a wider cell (where the site was the same) by 0.010 eV (0.5%), and more held layers by 0.12 eV (6.2%), where the percentages are of those energies' mean size. Its low work function can bring the program's warning of density in the vacuum, but 7.5 Å more vacuum moved the energies of NH₃, NH₂ and Br by under 0.001 eV (0.1% of their binding). Vibrations are taken on a rigid slab, so by the reduced mass the stretch of a bond to one of its N, other than H's, can be a quarter or more too low.", "method": "Plane-wave PAW DFT in our DFT code. rev-vdW-DF2 made the structures and vibrations, from starts that learned potentials proposed, and r²SCAN+rVV10, optB88-vdW and RPBE are single points on those structures. optB88-vdW is close kin to rev-vdW-DF2, so their agreement shows little, and RPBE has no dispersion, so it binds large fragments too weakly. A star marks what is adsorbed. Each fragment is alone in its cell on a clean face, where a film that grows is crowded and rough. Energies are electronic, with no zero-point energy unless they say so. The slab is Ti48N48, with its lowest 48 atoms held, in a cell of 1.07 nm² by 25 Å, with a dipole correction. Its k-mesh is 2×2 shifted for structures and 3×3 for energies, which are extrapolated from a Gaussian smearing of 0.2 eV. Each energy had a search for lower electronic states. rev-vdW-DF2's also tested for a magnet, and the other methods have spin only where it found one. Wavenumbers are with the slab held still, so by the reduced mass the stretch of a bond to one of its atoms is too low, by up to about half where that atom is much the lighter. Reactants and products are each at their lowest found, and apart, from runs that aren't among those timed here. Atoms count as bonded within 1.22 times the sum of their covalent radii plus 0.1 Å, and hollows of different stacking aren't told apart.", "search": "The learned potential PET-MAD began 18 scans and 40 guesses with the bonds half made, and refined the lowest, which it also tried at 24 other places. Another learned potential climbed from 32 copies of the lowest tops. DFT tried 1 of the lowest paths, and a lower one may exist. Moves between sites and conformers are taken to be faster than the step. One calculator jumped between all these structures, which is the likely cause of any warning on its trajectory's energy.", "known_errors": ["Against 15 barriers of small molecules on Ru, Rh, Ir and NiAl, derived from measurements (three are those of functionals that match molecular beams, one of them RPBE), the mean absolute error was 0.41 eV (46% of the mean size) in rev-vdW-DF2, 0.50 (55%) in r²SCAN+rVV10, 0.35 (39%) in optB88-vdW and 0.16 (18%) in RPBE. On average rev-vdW-DF2 put the 7 from the gas 0.56 eV (77%) too low, the 5 splittings on the surface 0.29 eV (31%) too low and the 3 recombinations 0.28 eV (22%) too high. In rev-vdW-DF2, 29 differences between them of over 0.2 eV (0.87 on average) were 58% off, and 86% had the right sign. So rev-vdW-DF2 missed our pass mark (0.2 eV and 25%, with differences under 50% off and 85% right in sign). RPBE met it. Trends between faces are barely tested. No measured case had a halogen, a precursor or a large ligand, or was on Mo or a silicide.", "In all 26 whole reactions that were checked against tabulated enthalpies (of metal halides, carbonyls and RuO₄), all four methods put the way from the gaseous precursor to the film too far uphill, by a mean 1.6 to 1.9 eV a molecule (47% to 57% of the mean size). Their spread doesn't show this error, and how it's shared among the steps is unknown.", "A random 162 steps were searched again on PET-MAD alone, about three times as hard and from another seed. In rev-vdW-DF2 its top was over 0.1 eV lower (about 14% of a typical barrier) in 24, and that much higher in 11. Only 10 of the lower ones were converged saddles that lead to the products, and those were at most 0.5 eV lower.", "As a test of the program alone, VASP made r²SCAN+rVV10 single points on the same structures for 1099 steps of smaller fragments without spin. Its barriers differed from our DFT code's by a mean 0.004 eV (0.6% of their mean size), and by at most 0.03."], "outcome": "The top is a saddle that was converged on DFT's forces, with a negative curvature along its mode. DFT relaxations from its two sides gave the structures before and after it. Those could stop at 0.05 eV/Å, so either may be a shelf and no true minimum.", "top_above_the_reactants_eV": {"rev-vdW-DF2": 1.89, "r²SCAN+rVV10": 2.06, "optB88-vdW": 1.89, "RPBE": 1.78, "range": "0.28 eV, 15% of their mean size (0.17 eV without RPBE)"}, "reaction_energy_eV": {"rev-vdW-DF2": 1.29, "r²SCAN+rVV10": 1.29, "optB88-vdW": 1.27, "RPBE": 1.07, "range": "0.22 eV, 18% of their mean size (0.02 eV without RPBE)", "signs": "agree"}, "rates": {"about": "By transition-state theory, at kT/h over the highest in free energy of the top and the two sides, with no tunnelling, diffusion or count of equivalent paths. Where two fragments meet, a constant is per site, and is to be multiplied by both coverages. The adsorbate's atoms vibrate harmonically on a rigid slab, with imaginary modes and those under 50 cm⁻¹ raised to that, which understates the entropy of what is loosely bound.", "°C": [200, 300, 400], "forward": {"rev-vdW-DF2_zero_point_change_to_the_top_eV": -0.04, "rev-vdW-DF2_prefactor_over_the_top_at_300_°C_per_s": "1.9e+13", "log10_rate_constant_per_s": {"rev-vdW-DF2": [-6.5, -3.0, -0.5], "r²SCAN+rVV10": [-8.3, -4.5, -1.8], "optB88-vdW": [-6.5, -3.0, -0.5], "RPBE": [-5.3, -2.0, 0.3], "range": [3.0, 2.5, 2.1], "range_without_RPBE": [1.8, 1.5, 1.3]}}, "backward": {"rev-vdW-DF2_zero_point_change_to_the_top_eV": -0.01, "rev-vdW-DF2_prefactor_over_the_top_at_300_°C_per_s": "2.6e+12", "log10_rate_constant_per_s": {"rev-vdW-DF2": [6.1, 7.2, 8.0], "r²SCAN+rVV10": [4.3, 5.7, 6.7], "optB88-vdW": [6.0, 7.1, 7.9], "RPBE": [5.0, 6.3, 7.2], "range": [1.8, 1.5, 1.3], "range_without_RPBE": [1.8, 1.5, 1.3]}}}, "in_rev-vdW-DF2": {"apart": {"Ti(NH2)F3*": "Ti to 1 N and 4 Ti; F to 1 Ti (×3); N to 1 Ti", "Ti(NH2)F2*": "Ti to 1 N and 4 Ti; F to 1 Ti (×2); N to 1 Ti", "F*": "F to 1 Ti"}, "along_the_path": {"before": {"eV_against_the_top_on_the_structures_mesh": -1.91, "parting_Ti1–F2_Å": 1.95, "bonded": "Ti to 1 N and 4 Ti; F to 1 Ti (×3); N to 1 Ti"}, "top": {"eV_against_the_top_on_the_structures_mesh": 0.0, "parting_Ti1–F2_Å": 3.73, "bonded": "Ti to 1 N and 4 Ti; F to 2 Ti; F to 1 Ti (×2); N to 1 Ti"}, "after": {"eV_against_the_top_on_the_structures_mesh": -0.64, "parting_Ti1–F2_Å": 5.07, "bonded": "Ti to 1 N and 4 Ti; F to 1 Ti (×3); N to 1 Ti"}}, "at_the_top": {"bonds_to_the_slab_Å": {"Ti1–N(s)": [1.92], "Ti1–Ti(s)": [2.72, 2.96, 2.97, 3.29], "F2–Ti(s)": [2.26, 2.31], "F3–Ti(s)": [2.2], "F4–Ti(s)": [2.28], "N5–Ti(s)": [2.27]}, "own_bonds_Å": {"Ti1–F3": 1.88, "Ti1–F4": 1.89, "Ti1–N5": 2.02, "N5–H6": 1.03, "N5–H7": 1.02}, "bader_charge_e": -0.93, "bader_charges_e": {"Ti1": 1.85, "F2": -0.78, "F3": -0.71, "F4": -0.73, "N5": -1.31, "H6": 0.41, "H7": 0.35}, "work_function_eV": {"clean": 3.17, "with_it": 3.54}, "d_band_centre_of_the_bonded_atoms_when_clean_eV": 0.79, "largest_move_of_a_slab_atom_Å": 0.19, "wavenumbers_cm-1": "127i 93 117 135 152 168 186 223 232 274 293 334 513 542 569 582 635 756 1472 3255 3413", "structure_Å": "Ti1 0.00 0.00 1.92; F2 -0.45 -3.70 1.76; F3 -0.45 1.81 2.13; F4 1.87 -0.12 2.19; N5 -1.72 -1.02 2.20; H6 -1.61 -2.04 2.33; H7 -2.41 -0.67 2.88; Ti(s) 2.20 0.06 -0.06; Ti(s) -2.11 -0.79 -0.02; Ti(s) 0.43 -2.59 -0.06; Ti(s) -0.40 1.81 -0.07; N(s) 0.04 -0.36 0.04; Ti(s) -1.19 -4.87 -0.03"}}, "run_times": ["a search for a fragment's poses with the learned potential PET-MAD (103 atoms): 582 s on 16 vCPUs (AMD EPYC).", "a search for a step's saddles with the learned potential PET-MAD (103 atoms): 1,488 s on 16 vCPUs (AMD EPYC).", "rev-vdW-DF2 search for a saddle and its ends in our DFT code, with the learned potential PET-MAD choosing the steps (103 atoms): 641 s on 16 vCPUs (Intel Xeon).", "rev-vdW-DF2 relaxation of a slab in our DFT code (96 atoms): 72 s on 16 vCPUs (Intel Xeon).", "rev-vdW-DF2 single point on a slab in our DFT code, with a search for lower electronic states, 3 runs (96 to 103 atoms): 53 to 945 s each on 16 vCPUs (AMD EPYC, Intel Xeon).", "r²SCAN+rVV10 single point on a slab in our DFT code, with a search for lower electronic states, 2 runs (96 to 103 atoms): 141 to 225 s each on 16 vCPUs (AMD EPYC).", "optB88-vdW single point on a slab in our DFT code, with a search for lower electronic states, 2 runs (96 to 103 atoms): 53 to 81 s each on 16 vCPUs (AMD EPYC, Intel Xeon).", "RPBE single point on a slab in our DFT code, with a search for lower electronic states, 2 runs (96 to 103 atoms): 104 to 125 s each on 16 vCPUs (Intel Xeon).", "searches for saddles and their ends with a learned potential, and not DFT (103 atoms): 26 s on one shared H100.", "rev-vdW-DF2 force constants of an adsorbate by finite differences in our DFT code, 2 runs (103 atoms): 431 to 1,031 s each on 16 vCPUs (Intel Xeon)."]}